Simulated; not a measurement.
{"formula": "C13H20BrNO2", "space_group": "P-1", "property": "refractive index and optical absorption", "method": {"name": "r²SCAN+rVV10 by independent particles, moved to HSE06's gap, without excitons, local fields, phonons or spin–orbit coupling", "program": "dft", "known_error": "In our tests on three crystals of molecules or rare-gas atoms the refractive index was 6 to 9% too high, partly because their relaxed cells are denser than the measured ones."}, "notes": ["Local fields, which are strong in a molecule or a molecular ion, would lower the index most along its bonds, and can halve the birefringence, though they hardly changed a carbonate's.", "The onsets rest on HSE06's gap, which is too narrow in such crystals, and leave out excitons, which lower a real edge and so take back much of that error, or reverse it. In our two tests, that gap lay 0.3 and 0.4 eV above the measured edge of absorption.", "Coordinates of k are in the reciprocal axes of the conventional cell.", "The remaining notes are on the crystal's structure and ground state.", "In a crystal of molecules, the gap in r²SCAN+rVV10 was typically 35 to 45% narrower than by G₀W₀ in our tests."], "caution": "Some of these results are doubtful; see the notes after them.", "structure": {"cell": {"a": 7.396, "b": 6.877, "c": 13.819, "alpha": 88.44, "beta": 80.31, "gamma": 74.57}, "sites": [["C", "2i", 0.0187, 0.2183, 0.2554], ["C", "2i", 0.0233, 0.2153, 0.081], ["C", "2i", 0.0369, 0.2428, 0.4368], ["C", "2i", 0.0554, 0.2516, 0.6092], ["C", "2i", 0.0514, 0.7397, 0.4649], ["C", "2i", 0.0841, 0.7451, 0.639], ["C", "2i", 0.2336, 0.2185, 0.4137], ["C", "2i", 0.2208, 0.909, 0.8113], ["C", "2i", 0.2508, 0.2281, 0.5857], ["C", "2i", 0.2327, 0.5414, 0.817], ["C", "2i", 0.3394, 0.2135, 0.488], ["C", "2i", 0.3778, 0.8647, 0.8729], ["C", "2i", 0.452, 0.0482, 0.879], ["H", "2i", 0.0148, 0.7335, 0.3147], ["H", "2i", 0.0621, 0.7585, 0.9774], ["H", "2i", 0.1081, 0.3226, 0.2376], ["H", "2i", 0.1118, 0.0645, 0.2463], ["H", "2i", 0.1085, 0.3236, 0.0767], ["H", "2i", 0.1129, 0.0607, 0.0781], ["H", "2i", 0.1158, 0.053, 0.8321], ["H", "2i", 0.1414, 0.44, 0.8178], ["H", "2i", 0.204, 0.7193, 0.4482], ["H", "2i", 0.3059, 0.2032, 0.3381], ["H", "2i", 0.2798, 0.9109, 0.7339], ["H", "2i", 0.3024, 0.5184, 0.8813], ["H", "2i", 0.335, 0.2207, 0.6437], ["H", "2i", 0.3289, 0.823, 0.9479], ["H", "2i", 0.3398, 0.1721, 0.9189], ["H", "2i", 0.3367, 0.5215, 0.7503], ["H", "2i", 0.41, 0.7976, 0.2086], ["H", "2i", 0.4904, 0.1992, 0.4697], ["H", "2i", 0.4307, 0.988, 0.079], ["H", "2i", 0.4951, 0.7376, 0.8415], ["O", "2i", 0.257, 0.7071, 0.6186], ["O", "2i", 0.4851, 0.8917, 0.2171], ["N", "2i", 0.1069, 0.7531, 0.8217], ["Br", "2i", 0.2329, 0.6366, 0.1354]], "relaxed_in": "r²SCAN+rVV10", "starting_structure": "a measured one from the Crystallography Open Database"}, "values": {"refractive_index_at_long_wavelengths": 1.69, "electronic_permittivity": 2.86, "refractive_index_at_589_nm": 1.72, "refractive_index_at_589_nm_by_polarisation": {"nearly perpendicular to the ac plane": 1.59, "at 43° from c": 1.75, "at 33° from a": 1.83}, "birefringence_at_long_wavelengths": 0.201, "birefringence_at_589_nm": 0.234, "abbe_number": 27, "onset_of_direct_absorption_at_1_per_μm_eV": 4.12, "onset_above_band_gap_eV": 0.17, "onset_of_direct_absorption_at_10_per_μm_eV": 4.41, "direct_absorption_at_589_nm_per_μm": 0, "efficiency_of_an_ideal_solar_cell_0.5_μm_thick_by_direct_absorption_percent": 0.0}, "ground_state": {"method": "r²SCAN+rVV10", "program": "dft", "energy_above_hull_meV_per_atom": 165, "magnetic_order": "none"}, "notes_on_the_results": {"notes": ["Every transition is moved up by 0.92 eV, which makes the least direct gap 3.95 eV, as in HSE06. That is also its band gap.", "The transition across r²SCAN+rVV10's least direct gap, at the zone-boundary point k = (0, 0.5, −0.5), is forbidden or nearly so: its Kane energy 2|p|²/m is under 0.01 eV. The first transition at that point whose mean Kane energy is 1 eV or more lies 0.95 eV higher.", "Some polarisation reaches 1 per μm at 4.09 eV, and at 4.27 eV all of them do, a spread of 0.19 eV. The first polarisation lies at 48° from a and the last at 44° from b, 88° apart.", "Up to 11 eV, the mean ε₂, smoothed by 0.1 eV, has peaks of 2.9 at 4.9 eV, 1.1 at 5.9 eV, 1.7 at 6.6 eV and 2.1 at 7.2 eV.", "Spin–orbit coupling, which is left out, narrows the band gap by 0.07 eV, and may move the onsets by as much.", "The remaining notes are on the crystal's structure and ground state.", "Its volume ends 7% smaller than in the measured structure from which it began. The calculation leaves out thermal and zero-point expansion."]}, "run_times": {"this_property": ["HSE06 single point with band energies (74 atoms, 12 k-points, bands at 6 k-points): 33 s on 32 vCPUs (Intel Xeon).", "r²SCAN+rVV10 single point with independent-particle optics (74 atoms, 30 k-points, 265 bands, k·p interpolation between the k-points): 30 s on 16 vCPUs (AMD EPYC).", "r²SCAN+rVV10 single point with independent-particle optics (74 atoms, 30 k-points, 1 k-point for the optics, 101 empty bands): 45 s on 16 vCPUs (Intel Xeon).", "Together these used 38 vCPU-minutes."]}}